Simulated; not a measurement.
{"series": "Guests put into the same voids of amorphous Mo₂C, in which only the guest changes", "guest": "W", "host": "amorphous Mo₂C", "what": "One extra W atom, put in turn into each cell's roomiest void and the roomiest that lies 4.5 Å or more from that, and the lowest way that was found out of the place in which it comes to rest. That can be the site of a host atom, which it has pushed away. These are single hops, often uphill or with neighbours moving too, and not a path across the film.", "method": "Plane-wave PAW DFT in our DFT code, in neutral cells at the host's own lattice, with a Gaussian smearing of 0.1 eV and no vibrational terms. r²SCAN relaxed the atoms to about 0.025 eV/Å, and ran climbing-image elastic bands to 0.06, at the one k-point (¼, ¼, ¼) and without the program's default test that a top has only one unstable direction. Its energies are single points with a search for lower electronic states, on a shifted 2×2×2 mesh, with a smooth cutoff centred on 510 eV, and are extrapolated to no smearing. PBEsol and RPBE have the same structures, scaled to the host's volume in that functional, with no relaxation or search of their own, so a very low barrier can come out negative. They start from r²SCAN's state, or for a foreign guest from V to Ni afresh, with a moment on it.", "search": "The learned potential PET-MAD-S 1.6 let the guest fall, up to six times, to any lower state that it found within 2 Å or behind a barrier under 0.3 eV. It then pulled it in up to 16 directions until it rested in a well 2 Å or more away, and relaxed up to six of those paths. r²SCAN ran up to four of the lowest. From r²SCAN's start, another learned potential then made bands to up to 32 points around the guest, and r²SCAN ran up to three of the lowest. Where r²SCAN met a lower start, both searches proposed again from there, for up to six rounds in all. r²SCAN's lowest band from the last start that moves the guest 1.8 Å or more is given, with any that ends in a well preferred. In 1 of the voids a like guest's result pointed to a much lower path or site, so its path, or its whole structure with this guest in its place, was tried too, with more rounds from any lower start. ", "definitions": "The solution energy is the cell's with the guest, less the host's and that of an atom of the guest's element. Where the host relaxed to a lower state once the guest was taken out, that state is the reference (host_settled_by_eV). The barrier is the path's top over its start, and the top over the element is the sum of those two. Any settling of the glass along the path counts in its top and end. An element's reference is its crystal, relaxed in each functional: body-centred cubic W. A rate is (kT/h) exp(−barrier/kT), with that prefactor assumed, for a guest that is already at the start. It ignores the hop back, and so is no rate of diffusion. Neighbours lie within 0.45 Å of the sum of the two covalent radii. Charges and volumes are Bader's, and are null where the program warned of unstable basins at or beside the guest, and for Be, whose charges proved erratic. Moments are Hirshfeld's, and in a host that is otherwise no magnet a small one on the cell alone may be an artefact. atoms_near lists those within 3.6 Å of the guest, by their x, y and z from it in Å. band is at the one k-point, and gives each image's distance of the guest from its start in Å, and its energy in eV. Of the other bands, an unfinished one was usually stopped as too high, so its top is no saddle, and one to no well ends under 0.05 eV below its top. band's_warnings are the program's own codes. estimated_change_at_a_relaxed_volume_eV comes from the pressures and the bulk modulus, and isn't included in any value.", "lab_check": "This missed its check. It rests on three loose measurements of Cu's activation energy, with a mark of 25% on average. The last probably includes the energy of solution, and our mean top over the element is 58% under it. We found no value that we could use for amorphous Ta–N, Ta–Si–N, Ti–Si–N, W–N or a carbide. In 32 scored cases in metallic glasses the same barrier was on average 53% off, and too low in all. So these single hops' barriers and rates shouldn't be taken for those of long-range diffusion. No solution energy was checked.", "known_errors": "Sites differ, so in nitrides and carbides a case's mean solution energy has a standard error of about 0.24 eV (34% of its typical size), and its mean barrier one of 0.23 eV (18%). In other hosts those are 0.16 eV (26%) and 0.18 eV (16%). A missed path leaves a barrier too high, and a missed site leaves a solution energy too high and usually its barrier too low. A settling of the glass that no run exposed counts as binding, and leaves a solution energy too low. The later rounds of the search lowered the first round's top by over 0.1 eV in 161 of 791 voids. In 5% of hops the motion across the top is chiefly the host's, so the barrier of the guest's own step may differ. In 15 cases, a search twice as hard from another seed moved 90 solution energies by a mean of 0.24 eV (31% of their mean size): 22 down and 14 up by over 0.1 eV, and at worst by 2.0. It moved 88 barriers by a mean of 0.29 eV (22% of their mean size): 22 down and 24 up by over 0.1 eV, and at worst by 2.5. It moved those 15 cases' mean barriers by a mean of 0.16 eV (12% of their mean size). Going from the one k-point to the mesh moved 1309 barriers of voids and vacancies by a mean of 0.05 eV (5% of their mean size), and a 3×3×3 mesh then moved 16 voids' barriers by a mean of 0.02 eV (1% of their mean size). VASP's r²SCAN, on the same structures, differed from 23 barriers by a mean of 0.005 eV (0.5% of their mean size). The test of a top's order left 13 voids' barriers unchanged, 12 of them in metallic glasses. Three more, in trial cells of nitrides, gave no comparison, as the repeat found a lower start. No larger cell was tried.", "the_host": {"cells": "3 periodic cells with no surface, chosen from four or five for a low energy and no strong Bragg peak, though so small a cell can be partly ordered or demixed. Learned potentials quenched them from the melt (NEP89, under 1 GPa, at about 40 and 200 K/ps). The learned PET-MAD-S 1.6 annealed each briefly and kept whichever of 470 or more local disturbances, swaps of unlike atoms among them, lowered it, and r²SCAN relaxed it to about zero stress. Such a glass can still settle further, and a deposited film can be more porous, less pure or crystalline.", "atoms_in_a_cell": {"C": 36, "Mo": 72}, "in_r²SCAN_without_spin": {"density_g_cm3": 9.02, "one_cell's_rough_bulk_modulus_GPa": 280, "states_at_the_Fermi_level_per_eV_and_atom": 0.53, "mean_Bader_charges_e": {"C": -1.48, "Mo": 0.74}}}, "over_the_voids": {"solution_energy_eV": {"count": 6, "mean": {"r²SCAN": 1.24, "PBEsol": 1.02, "RPBE": 1.14}, "r²SCAN's_range": [0.66, 2.29], "r²SCAN's_standard_error": 0.25, "methods'_agreement_beyond_0.05_eV": {"on_each_member's_sign": {"agree": 6, "disagree": 0}, "on_each_pair's_order": {"agree": 11, "disagree": 1, "too_close_to_tell": 3}}}, "barrier_eV": {"count": 6, "mean": {"PBEsol": 2.18, "RPBE": 2.11}, "r²SCAN's_range": [1.15, 3.27], "r²SCAN's_standard_error": 0.28, "methods'_agreement_beyond_0.05_eV": {"on_each_member's_sign": {"agree": 6, "disagree": 0}, "on_each_pair's_order": {"agree": 12, "disagree": 0, "too_close_to_tell": 3}}}, "top_over_the_element_eV": {"count": 6, "mean": {"r²SCAN": 3.47, "PBEsol": 3.21, "RPBE": 3.26}, "r²SCAN's_range": [2.16], "r²SCAN's_standard_error": 0.36, "methods'_agreement_beyond_0.05_eV": {"on_each_member's_sign": {"agree": 6, "disagree": 0}, "on_each_pair's_order": {"agree": 15, "disagree": 0}}}}, "voids": [{"cell": 1, "solution_energy_eV": {"r²SCAN": 0.66, "PBEsol": 0.62, "RPBE": 0.7}, "barrier_eV": {"r²SCAN": 3.27, "PBEsol": 3.25, "RPBE": 3.18}, "top_over_the_element_eV": {"r²SCAN": 3.93, "PBEsol": 3.86, "RPBE": 3.87}, "end_over_start_eV": {"r²SCAN": 3.1, "PBEsol": 3.09, "RPBE": 2.99}, "log10_of_the_hop's_rate_per_s": {"100 °C": {"r²SCAN": -31.3, "PBEsol": -31.0, "RPBE": -30.0, "spread": 1.3}, "400 °C": {"r²SCAN": -11.3, "PBEsol": -11.2, "RPBE": -10.6, "spread": 0.7}}, "in_r²SCAN": {"start's_distance_from_the_void_Å": 1.1, "at_the_start": {"neighbours": {"C": {"count": 2, "shortest_Å": 2.09, "mean_Å": 2.12}, "Mo": {"count": 10, "shortest_Å": 2.61, "mean_Å": 2.93}}, "charge_e": 0.44, "volume_Å³": 16.4, "moment_μB": 0.0}, "host_atoms_displaced_over_1_Å_at_the_start": {"C": 1, "Mo": 2}, "rise_in_the_cell's_pressure_on_insertion_GPa": 3.02, "estimated_change_at_a_relaxed_volume_eV": {"solution_energy": -0.14, "barrier": -0.02}, "at_the_top": {"neighbours": {"C": {"count": 3, "shortest_Å": 2.09, "mean_Å": 2.26}, "Mo": {"count": 10, "shortest_Å": 2.5, "mean_Å": 2.96}}, "charge_e": 0.56, "volume_Å³": 14.5, "moment_μB": 0.0, "atoms_near": "C -1.36 0.70 1.42; C -0.88 0.31 -2.14; C 2.24 0.75 -0.11; Mo 0.94 1.79 1.47; Mo 2.09 -1.41 -0.14; Mo -0.66 -1.76 -1.69; Mo 1.29 0.98 -1.98; Mo -2.45 0.56 -0.67; Mo 0.20 -0.65 2.67; C -1.43 -2.56 0.06; Mo -2.70 -0.88 1.97; Mo 0.41 -3.46 0.60; C 2.10 0.64 2.81; Mo -1.98 2.80 1.01; Mo 0.01 3.43 -1.08"}, "moving_most_across_the_top": "the guest", "at_the_end": {"neighbours": {"C": {"count": 3, "shortest_Å": 2.07, "mean_Å": 2.23}, "Mo": {"count": 8, "shortest_Å": 2.47, "mean_Å": 2.74}}, "charge_e": 0.55, "volume_Å³": 14.3, "moment_μB": 0.0}, "jump_Å": 1.86, "neighbours_left_behind": 6, "other_atoms_that_moved_over_1_Å": ["C 1.5"], "band": [[0.0, 0.0], [0.1, 0.2], [0.2, 0.52], [0.3, 1.25], [0.4, 1.51], [0.6, 2.1], [0.8, 2.58], [1.2, 3.13], [1.6, 3.36], [1.7, 3.32], [1.9, 3.26]], "other_bands'_tops_eV": ["3.88 (unfinished)", "3.89 (unfinished)", "4.04 (unfinished)", "4.14 (unfinished)", "4.23 (unfinished)"], "moved_with_spin": false, "rise_in_the_cell's_pressure_from_start_to_top_GPa": 0.18}}, {"cell": 1, "solution_energy_eV": {"r²SCAN": 0.99, "PBEsol": 0.92, "RPBE": 1.0}, "barrier_eV": {"r²SCAN": 2.31, "PBEsol": 2.34, "RPBE": 2.13}, "top_over_the_element_eV": {"r²SCAN": 3.29, "PBEsol": 3.26, "RPBE": 3.12}, "end_over_start_eV": {"r²SCAN": 0.94, "PBEsol": 0.95}, "log10_of_the_hop's_rate_per_s": {"100 °C": {"r²SCAN": -18.3, "PBEsol": -18.7, "RPBE": -15.8, "spread": 2.9}, "400 °C": {"r²SCAN": -4.1, "PBEsol": -4.4, "RPBE": -2.8, "spread": 1.6}}, "in_r²SCAN": {"start's_distance_from_the_void_Å": 0.6, "at_the_start": {"neighbours": {"C": {"count": 3, "shortest_Å": 2.12, "mean_Å": 2.34}, "Mo": {"count": 10, "shortest_Å": 2.55, "mean_Å": 2.81}}, "charge_e": 0.47, "volume_Å³": 14.7, "moment_μB": 0.0}, "host_atoms_displaced_over_1_Å_at_the_start": {"C": 1}, "rise_in_the_cell's_pressure_on_insertion_GPa": 3.11, "estimated_change_at_a_relaxed_volume_eV": {"solution_energy": -0.14, "barrier": -0.1}, "at_the_top": {"neighbours": {"C": {"count": 3, "shortest_Å": 2.13, "mean_Å": 2.28}, "Mo": {"count": 10, "shortest_Å": 2.56, "mean_Å": 2.88}}, "charge_e": 0.58, "volume_Å³": 15.0, "moment_μB": 0.0}, "moving_most_across_the_top": "the guest", "at_the_end": {"neighbours": {"C": {"count": 3, "shortest_Å": 2.05, "mean_Å": 2.14}, "Mo": {"count": 14, "shortest_Å": 2.7, "mean_Å": 3.15}}, "charge_e": 0.93, "volume_Å³": 14.8, "moment_μB": 0.0}, "jump_Å": 2.32, "neighbours_left_behind": 5, "other_atoms_that_moved_over_1_Å": ["Mo 2.5", "Mo 2.5", "Mo 1.8", "C 1.1"], "band": [[0.0, 0.0], [0.7, 0.53], [0.9, 1.44], [1.1, 1.69], [1.2, 1.82], [1.7, 2.33], [2.1, 2.13], [2.2, 1.78], [2.3, 1.08], [2.3, 0.67], [2.3, 0.8]], "band's_warnings": ["neb_end_point"], "other_bands'_tops_eV": ["2.56", "2.80 (unfinished)", "2.96 (unfinished)", "4.80 (unfinished)", "4.83 (unfinished)"], "moved_with_spin": false, "rise_in_the_cell's_pressure_from_start_to_top_GPa": 0.95}}, {"cell": 2, "took_the_site_of_a_host_atom": "Mo", "solution_energy_eV": {"r²SCAN": 1.01, "PBEsol": 0.64, "RPBE": 0.82}, "barrier_eV": {"r²SCAN": 1.15, "PBEsol": 0.99, "RPBE": 1.16}, "top_over_the_element_eV": {"r²SCAN": 2.16, "PBEsol": 1.62, "RPBE": 1.99}, "end_over_start_eV": {"r²SCAN": 0.03, "PBEsol": -0.19, "RPBE": 0.01}, "log10_of_the_hop's_rate_per_s": {"100 °C": {"r²SCAN": -2.6, "PBEsol": -0.4, "RPBE": -2.8, "spread": 2.4}, "400 °C": {"r²SCAN": 4.6, "PBEsol": 5.8, "RPBE": 4.4, "spread": 1.4}}, "in_r²SCAN": {"start's_distance_from_the_void_Å": 2.3, "at_the_start": {"neighbours": {"C": {"count": 2, "shortest_Å": 2.12, "mean_Å": 2.18}, "Mo": {"count": 12, "shortest_Å": 2.44, "mean_Å": 2.97}}, "charge_e": 0.46, "volume_Å³": 15.5, "moment_μB": 0.0}, "host_atoms_displaced_over_1_Å_at_the_start": {"C": 7, "Mo": 2}, "rise_in_the_cell's_pressure_on_insertion_GPa": 2.98, "estimated_change_at_a_relaxed_volume_eV": {"solution_energy": -0.13, "barrier": 0.08}, "at_the_top": {"neighbours": {"C": {"count": 2, "shortest_Å": 2.11, "mean_Å": 2.32}, "Mo": {"count": 12, "shortest_Å": 2.53, "mean_Å": 3.08}}, "charge_e": 0.65, "volume_Å³": 15.7, "moment_μB": 0.0}, "moving_most_across_the_top": "the guest", "at_the_end": {"neighbours": {"C": {"count": 4, "shortest_Å": 2.16, "mean_Å": 2.25}, "Mo": {"count": 9, "shortest_Å": 2.63, "mean_Å": 2.83}}, "charge_e": 0.87, "volume_Å³": 13.9, "moment_μB": 0.0}, "jump_Å": 1.97, "neighbours_left_behind": 7, "other_atoms_that_moved_over_1_Å": ["Mo 1.9", "C 1.7", "C 1.1", "Mo 1.1"], "band": [[0.0, 0.0], [0.1, 0.31], [0.1, 0.29], [0.3, 0.49], [0.4, 0.88], [1.0, 1.06], [1.6, 0.7], [1.7, 0.48], [1.7, 0.38], [1.9, 0.2], [2.0, 0.24]], "band's_warnings": ["neb_end_point"], "other_bands'_tops_eV": ["1.33", "2.30", "1.92 (unfinished)", "4.17 (unfinished)"], "moved_with_spin": false, "rise_in_the_cell's_pressure_from_start_to_top_GPa": -1.2}}, {"cell": 2, "took_the_site_of_a_host_atom": "Mo", "doubts": ["Some of these results are doubtful; see the notes after them."], "solution_energy_eV": {"r²SCAN": 2.29, "PBEsol": 1.98, "RPBE": 2.04}, "barrier_eV": {"PBEsol": 2.47, "RPBE": 2.14}, "top_over_the_element_eV": {"PBEsol": 4.45, "RPBE": 4.18}, "end_over_start_eV": {"PBEsol": 0.24, "RPBE": 0.3}, "log10_of_the_hop's_rate_per_s": {"100 °C": {"r²SCAN": -20.1, "PBEsol": -20.4, "RPBE": -16.0, "spread": 4.4}, "400 °C": {"r²SCAN": -5.1, "PBEsol": -5.3, "RPBE": -2.9, "spread": 2.4}}, "in_r²SCAN": {"start's_distance_from_the_void_Å": 2.7, "at_the_start": {"neighbours": {"C": {"count": 4, "shortest_Å": 1.99}, "Mo": {"count": 10, "shortest_Å": 2.54, "mean_Å": 2.95}}, "charge_e": 0.94, "volume_Å³": 13.7, "moment_μB": 0.0}, "host_atoms_displaced_over_1_Å_at_the_start": {"C": 1, "Mo": 2}, "rise_in_the_cell's_pressure_on_insertion_GPa": 3.67, "estimated_change_at_a_relaxed_volume_eV": {"solution_energy": -0.19, "barrier": -0.31}, "at_the_top": {"neighbours": {"C": {"count": 3, "shortest_Å": 2.04, "mean_Å": 2.09}, "Mo": {"count": 10, "shortest_Å": 2.59, "mean_Å": 2.97}}, "charge_e": 0.94, "volume_Å³": 14.9, "moment_μB": 0.0}, "moving_most_across_the_top": "Mo, 4.8 Å from the guest", "at_the_end": {"neighbours": {"C": {"count": 3, "shortest_Å": 2.09, "mean_Å": 2.13}, "Mo": {"count": 12, "shortest_Å": 2.8, "mean_Å": 3.1}}, "charge_e": 0.98, "volume_Å³": 14.9, "moment_μB": 0.0}, "jump_Å": 2.39, "neighbours_left_behind": 5, "other_atoms_that_moved_over_1_Å": ["Mo 2.7", "Mo 2.3", "Mo 1.1"], "band": [[0.0, 0.0], [0.1, 0.1], [0.1, 0.06], [0.6, 1.02], [1.1, 1.71], [1.4, 1.93], [1.6, 2.28], [1.9, 2.46], [2.0, 1.72], [2.3, 0.74], [2.4, 0.34]], "other_bands'_tops_eV": ["2.71 (unfinished)", "2.74 (unfinished)", "2.91 (unfinished)", "3.17 (unfinished)", "3.89 (unfinished)"], "moved_with_spin": false, "rise_in_the_cell's_pressure_from_start_to_top_GPa": 2.19}, "notes_on_the_results": {"doubts": ["The motion across the top is chiefly that of other atoms, so the barrier of the hopping atom's own step may differ."]}}, {"cell": 3, "solution_energy_eV": {"PBEsol": 0.56, "RPBE": 0.8}, "barrier_eV": {"PBEsol": 2.14, "RPBE": 2.09}, "top_over_the_element_eV": {"PBEsol": 2.7, "RPBE": 2.89}, "end_over_start_eV": {"PBEsol": 1.94, "RPBE": 1.94}, "log10_of_the_hop's_rate_per_s": {"100 °C": {"r²SCAN": -16.6, "PBEsol": -16.0, "RPBE": -15.4, "spread": 1.2}, "400 °C": {"r²SCAN": -3.2, "PBEsol": -2.9, "RPBE": -2.5, "spread": 0.7}}, "in_r²SCAN": {"start's_distance_from_the_void_Å": 0.3, "at_the_start": {"neighbours": {"C": {"count": 4, "shortest_Å": 2.06, "mean_Å": 2.15}, "Mo": {"count": 9, "shortest_Å": 2.59, "mean_Å": 2.83}}, "charge_e": 0.99, "volume_Å³": 12.7, "moment_μB": 0.0, "atoms_near": "C 0.71 1.67 0.96; C -1.35 -0.11 1.57; C 1.69 -0.88 -1.08; C -1.34 -1.60 -0.91; Mo -0.67 -0.04 -2.50; Mo 2.05 -1.27 1.09; Mo 1.34 2.14 -0.97; Mo -0.91 -2.16 1.47; Mo -2.77 -0.44 -0.01; Mo 0.42 0.46 2.77; Mo 0.47 -2.60 -1.10; Mo -1.48 2.02 1.41; C -0.43 1.97 -2.20; Mo -2.46 1.91 -1.35"}, "host_atoms_displaced_over_1_Å_at_the_start": {}, "rise_in_the_cell's_pressure_on_insertion_GPa": 2.58, "estimated_change_at_a_relaxed_volume_eV": {"solution_energy": -0.09, "barrier": 0.0}, "at_the_top": {"neighbours": {"C": {"count": 3, "shortest_Å": 2.26, "mean_Å": 2.49}, "Mo": {"count": 9, "shortest_Å": 2.5, "mean_Å": 2.87}}, "charge_e": 0.56, "volume_Å³": 15.7, "moment_μB": 0.0, "atoms_near": "C 0.19 -1.58 -1.61; Mo 0.25 0.57 -2.42; C -0.95 0.94 2.15; Mo -0.67 -1.10 2.28; Mo 0.91 -2.47 0.28; C -2.18 -1.33 0.79; Mo 2.35 1.29 -0.29; Mo -0.28 2.65 0.95; Mo -2.62 0.72 0.83; C 1.69 1.65 1.60; Mo 2.06 -0.42 1.94; C -1.82 0.59 -2.48; Mo 2.32 -1.02 -2.20; Mo 0.74 3.08 -1.33"}, "moving_most_across_the_top": "the guest", "at_the_end": {"neighbours": {"C": {"count": 3, "shortest_Å": 2.29, "mean_Å": 2.39}, "Mo": {"count": 9, "shortest_Å": 2.5, "mean_Å": 2.83}}, "charge_e": 0.51, "volume_Å³": 15.6, "moment_μB": 0.0}, "jump_Å": 2.3, "neighbours_left_behind": 7, "other_atoms_that_moved_over_1_Å": ["C 2.0"], "band": [[0.0, 0.0], [0.2, 0.25], [0.2, 1.82], [0.2, 0.67], [0.3, 0.62], [0.4, 0.57], [0.6, 0.63], [0.9, 1.35], [1.4, 1.9], [1.9, 2.18], [2.3, 2.0]], "other_bands'_tops_eV": ["2.89 (unfinished)", "3.29 (unfinished)", "3.57 (unfinished)"], "moved_with_spin": false, "rise_in_the_cell's_pressure_from_start_to_top_GPa": -0.03}}, {"cell": 3, "doubts": ["Some of these results are doubtful; see the notes after them."], "solution_energy_eV": {"r²SCAN": 1.68, "PBEsol": 1.43, "RPBE": 1.5}, "barrier_eV": {"r²SCAN": 2.02, "PBEsol": 1.93, "RPBE": 1.98}, "top_over_the_element_eV": {"r²SCAN": 3.71, "PBEsol": 3.36, "RPBE": 3.48}, "end_over_start_eV": {"r²SCAN": 1.99, "PBEsol": 1.92, "RPBE": 1.95}, "log10_of_the_hop's_rate_per_s": {"100 °C": {"r²SCAN": -14.4, "PBEsol": -13.2, "RPBE": -13.8, "spread": 1.2}, "400 °C": {"r²SCAN": -2.0, "PBEsol": -1.3, "RPBE": -1.6, "spread": 0.7}}, "in_r²SCAN": {"start's_distance_from_the_void_Å": 1.1, "at_the_start": {"neighbours": {"C": {"count": 3, "shortest_Å": 2.01, "mean_Å": 2.2}, "Mo": {"count": 11, "shortest_Å": 2.59, "mean_Å": 2.96}}, "charge_e": 0.68, "volume_Å³": 14.6, "moment_μB": 0.0, "atoms_near": "C 1.20 -1.60 -0.16; C 1.47 1.10 1.16; C -1.51 -1.13 1.49; Mo -0.35 0.46 2.53; Mo -2.15 1.45 -0.71; Mo 0.46 1.63 -2.11; Mo -1.94 -1.83 -0.58; Mo 1.86 -0.69 -1.90; Mo 0.43 2.86 0.41; Mo 0.35 -2.53 1.53; Mo 2.88 -0.59 0.98; Mo -0.78 -0.43 -3.08; C 1.79 0.81 2.58; Mo 0.18 -2.98 -1.59; Mo 3.06 1.68 -0.60"}, "host_atoms_displaced_over_1_Å_at_the_start": {"C": 2, "Mo": 2}, "rise_in_the_cell's_pressure_on_insertion_GPa": 3.65, "estimated_change_at_a_relaxed_volume_eV": {"solution_energy": -0.19, "barrier": 0.05}, "at_the_top": {"neighbours": {"C": {"count": 4, "shortest_Å": 2.11, "mean_Å": 2.26}, "Mo": {"count": 10, "shortest_Å": 2.52, "mean_Å": 2.96}}, "charge_e": 0.88, "volume_Å³": 14.5, "moment_μB": 0.0}, "moving_most_across_the_top": "C, 3.8 Å from the guest", "at_the_end": {"neighbours": {"C": {"count": 4, "shortest_Å": 2.11, "mean_Å": 2.26}, "Mo": {"count": 11, "shortest_Å": 2.52, "mean_Å": 3.03}}, "charge_e": 0.87, "volume_Å³": 14.6, "moment_μB": 0.0}, "jump_Å": 2.5, "neighbours_left_behind": 8, "other_atoms_that_moved_over_1_Å": ["Mo 2.6"], "band": [[0.0, 0.0], [0.1, 0.33], [0.6, 0.79], [1.1, 0.25], [1.2, 0.12], [1.5, 0.4], [2.1, 1.5], [2.4, 2.0], [2.5, 2.1], [2.5], [2.5, 2.15]], "band's_warnings": ["neb_end_point"], "other_bands'_tops_eV": ["2.78 (unfinished)", "2.86 (unfinished)", "3.21 (unfinished)", "4.49 (unfinished)"], "moved_with_spin": false, "rise_in_the_cell's_pressure_from_start_to_top_GPa": -0.5}, "notes_on_the_results": {"doubts": ["The motion across the top is chiefly that of other atoms, so the barrier of the hopping atom's own step may differ.", "The end lies under 0.05 eV below the top, on the band or in the single points, so the guest may fall straight back."]}}], "run_times": ["a search for paths on the learned potential PET-MAD-S 1.6 (109 atoms): 6,251 s on 16 vCPUs (Intel Xeon).", "r²SCAN relaxations and elastic bands in our DFT code, for a guest in a void, 18 runs (109 atoms): 33 to 136 s each on one H100.", "searches for saddles and their ends with a learned potential, and not DFT, 8 runs (109 atoms): 77 to 178 s each on one shared H100.", "searches for lower electronic states, and single points in r²SCAN, PBEsol and RPBE, in our DFT code, 8 runs (108 to 109 atoms): 29 to 97 s each on one H100.", "a search for paths on the learned potential PET-MAD-S 1.6, 3 runs (109 atoms): 2,249 to 4,341 s each on 4 vCPUs (AMD EPYC, AMD EPYC 9755).", "r²SCAN relaxation of an element's crystal in our DFT code (1 atoms): 9 s on 8 vCPUs (AMD EPYC).", "PBEsol relaxation of an element's crystal in our DFT code (1 atoms): 7 s on 8 vCPUs (AMD EPYC).", "RPBE relaxation of an element's crystal in our DFT code (1 atoms): 8 s on 8 vCPUs (AMD EPYC).", "searches for lower electronic states, and single points in r²SCAN, PBEsol and RPBE, in our DFT code (108 atoms): 27 s on one H200."]}